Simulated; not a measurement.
{"formula": "LuFe2O4", "space_group": "R-3m", "property": "sound speeds, the Debye temperature, and rough estimates of the thermal conductivity", "method": {"name": "Christoffel's equation for sound, starting from the crystal as relaxed in LDA", "program": "dft", "run_in": "LDA", "by_quantity": ["Debye temperature, longitudinal speed of sound, transverse speed of sound: LDA, from the elastic constants"], "in_general": "The elastic constants, from strained cells in the ground state's own method, give the speeds and the Debye temperature. Cahill's model gives the conductivity of a glass, and Slack's formula a rough one for the crystal, with no scattering calculated and the anharmonicity guessed from Poisson's ratio. In our test on 51 measured crystals, with r²SCAN's elastic constants, Slack's was typically off by a factor of 2.6, either way. The ground state's own program gives the stresses. Our own scripts fit the elastic constants to them, and apply the published formulas.", "caveats": ["The ground state's runs didn't search the filling of the open d or f shell, so a state of lower energy, perhaps with a gap, may have been missed."]}, "values": {"longitudinal_sound_speed_of_a_polycrystal_in_km/s": 5.78, "shear_sound_speed_of_a_polycrystal_in_km/s": 2.75, "Debye_mean_of_the_sound_speeds_in_km/s": 3.08, "highest_sound_speed_in_any_direction_in_km/s": 6.05, "lowest_sound_speed_in_any_direction_in_km/s": 2.54, "acoustic_impedance_of_a_polycrystal_in_MRayl": 42.5, "Debye_temperature_from_the_elastic_constants_in_K": 409, "least_lattice_thermal_conductivity_at_300_K_by_Cahill's_model_in_W/(m_K)": 1.07, "lattice_thermal_conductivity_at_300_K_by_Slack's_formula_in_W/(m_K)": null}, "structure": {"cell": {"a": 3.346, "c": 24.491}, "sites": [["Lu", "3a", 0, 0, 0], ["Fe", "6c", 0, 0, 0.2122], ["O", "6c", 0, 0, 0.1266], ["O", "6c", 0, 0, 0.291]], "relaxed_in": "LDA", "starting_structure": "a calculated one from the Materials Project"}, "notes_on_the_results": {"notes": ["Sound, from the elastic constants by the DFT code's LDA: in a polycrystal 5.78 km/s lengthwise and 2.75 in shear, from a bulk modulus of 172 GPa, a shear modulus of 55.5 GPa and a density of 7.35 g/cm³. Its acoustic impedance is 42.5 MRayl.", "The three waves' speeds in km/s are 6.04, 2.89 and 2.75 along a; 5.16, 2.83 and 2.83 along c. Over all directions they range from 2.54 to 6.05.", "Debye temperature: 409 K, from a mean speed of 3.08 km/s, which is over the single crystal's directions and weights the slowest waves most.", "Cahill's model gives 1.07 W/(m K) at 300 K for the conductivity that its lattice would have as a glass, which is roughly the least that it could have.", "In LDA it is a metal, whose electrons carry and scatter heat, so Slack's estimate is left out."]}, "run_times": {"this_calculation": ["LDA relaxation in a fixed cell for the elastic constants, 9 runs (14 atoms, 1,120 k-points, spin-polarised): from 70 s (1 step) to 12 min (7 steps) on 16 vCPUs, summing to 43 min."]}}